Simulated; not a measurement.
{"formula": "CuAl2Cr3Se8", "space_group": "R3m", "property": "piezoelectric response", "method": {"name": "r²SCAN, from the Berry phases and stresses of strained cells, the Born charges and the vibrations at Γ, at 0 K, with those charges from Berry phases, and with the electronic permittivity in PBEsol+U (U = 2.8 eV on Cr), in its magnetic order", "program": "dft", "known_error": "In our tests of r²SCAN on three crystals like wurtzite, d₃₃ was 2 to 20% from the measured one, and a soft crystal's coefficients, or those whose electrons' and atoms' parts largely cancel, can be much further off; none of those tests was on a magnet."}, "notes": ["The coefficients are the independent ones of one domain, in Voigt's notation, with x along a and y in the plane of a and b. e is for a held strain, and d for a free crystal. Both change sign in the inverted crystal.", "The remaining notes are on the crystal's structure and ground state.", "r²SCAN can choose the wrong magnetic order, or give one to a crystal that really has none."], "caution": "Some of these results are doubtful; see the notes after them.", "structure": {"cell": {"a": 7.423, "c": 18.18}, "sites": [["Cu", "3a", 0, 0, 0], ["Al", "3a", 0, 0, 0.2502], ["Al", "3a", 0, 0, 0.6331], ["Cr", "9b", 0.1715, 0.8285, 0.4578], ["Se", "3a", 0, 0, 0.383], ["Se", "3a", 0, 0, 0.8677], ["Se", "9b", 0.1576, 0.8424, 0.7124], ["Se", "9b", 0.178, 0.822, 0.2069]], "relaxed_in": "r²SCAN", "starting_structure": "a calculated one, made by putting other elements into a structure from the Materials Project or the Crystallography Open Database and relaxing it with the learned potential PET-OMat"}, "values": {"largest_longitudinal_e_C_per_m2": 0.1, "largest_longitudinal_d_pC_per_N": 1.2, "largest_shear_d_pC_per_N": 2.1, "size_of_hydrostatic_d_pC_per_N": 0.2, "largest_longitudinal_g_mV_m_per_N": 9.0, "largest_thickness_coupling_k2_percent": 0.0, "largest_shear_thickness_coupling_k2_percent": 0.1, "largest_clamped_film_e31f_C_per_m2": 0.11, "largest_harvesting_figure_GPa": 0.09, "e_C_per_m2": {"e15": 0.05, "e22": 0.04, "e31": 0.07, "e33": -0.1}, "d_pC_per_N": {"d15": 1.7, "d22": 0.6, "d31": 0.7, "d33": -1.1}, "elastic_constants_GPa": {"C11": 136, "C12": 53.6, "C13": 47.4, "C33": 145, "C44": 36.1, "C14": 8.8}}, "ground_state": {"method": "r²SCAN", "program": "dft", "energy_above_hull_meV_per_atom": 7, "magnetic_order": "antiferromagnetic"}, "notes_on_the_results": {"notes": ["Perturbation theory here doesn't take r²SCAN with spin, so the electronic permittivity, on which k² and g rest in part, is PBEsol+U's. HSE06 gave no electronic permittivity. The response to a field didn't converge with the k-points of our usual mesh, and no finer one was run. So PBEsol stood in for HSE06, with a U of 2.8 eV on Cr. In our tests PBEsol+U's value was 8 to 34% above HSE06's in seven magnets, and 81% in one with a narrow gap, so it doesn't compare well with another crystal's in HSE06.", "The longitudinal e is largest in size along c, at −0.10 C/m². Of that, −0.17 comes from the electrons with the atoms held, and +0.07 from the atoms' shifts, to which the vibration at 349 cm⁻¹ (84% Al and 11% Se, by kinetic energy) gives +0.23.", "A plate's most nearly longitudinal thickness vibration has a coupling k² of under 0.1%, however the plate is cut. A shear thickness vibration's k² is up to 0.1%, with the normal along (x, y, z) = (0.00, 0.55, 0.83). Its motion is along (x, y, z) = (0.00, 0.89, −0.45), with an e of 0.08 C/m² in size and a stiffness at zero field of 40.5 GPa. The static permittivity along that normal is 15.0.", "In a film that its substrate holds in the plane, the transverse coefficient e₃₁,f, which is the charge on its faces for a stretch in the plane, is up to 0.11 C/m² in size, with the film's normal along (x, y, z) = (0.00, −0.16, 0.99). With that normal, e₃₁,f is +0.11 C/m² for a stretch along (x, y, z) = (1.00, 0.00, 0.00), against +0.08 for one across that. Of the +0.11, +0.13 comes from the electrons with the atoms held, and −0.02 from the atoms' shifts. The harvesting figure e₃₁,f²/ε is up to 0.09 GPa, with the normal along (x, y, z) = (0.00, −0.16, 0.99), where the film's relative permittivity is 15.1.", "In size, the largest longitudinal d is 1.2 pC/N, along (x, y, z) = (0.00, 0.92, 0.40). The largest voltage coefficient g of a plate with electrodes on its faces, which is d over the free crystal's permittivity, both along its normal, is 9.0 mV m/N, along (x, y, z) = (0.00, 0.92, 0.40). The largest shear coefficient of any cut is 2.1 pC/N in size, with the field along a, and the shear in a plane that contains the field. The hydrostatic coefficient, which is the polarisation that an equal pressure on all sides gives, is 0.2 pC/N in size. For a field along the polar axis, in whichever sense gives the larger result, the least of the three principal strain coefficients is −0.7 pC/N. That is no further from zero than its error of 0.8 pC/N, so its sign isn't settled.", "For comparison, the crystal was relaxed again and calculated wholly in PBEsol, with a U of 2.8 eV on Cr. Its volume there is 1.1% smaller. Its gap on the k-mesh is then 0.62 eV. That gives a largest longitudinal e of 0.08 C/m² and d of 1.1 pC/N. That relaxation, and any run in PBEsol with phonons or Berry phases, count in this record's times, but not in its values.", "The remaining notes are on the crystal's structure and ground state.", "Without a U, the gap in r²SCAN of a compound with moments on an open d shell can be several times too narrow."]}, "run_times": {"this_property": ["r²SCAN finite-difference Γ-point phonons with their ground state (28 atoms, 49 k-points, spin-polarised): 15 min on 16 vCPUs (AMD EPYC).", "r²SCAN single point with Berry-phase polarisation, 28 runs (28 atoms, 5×5×5 k-mesh, spin-polarised): 36 s to 3.3 min each on 16 vCPUs (AMD EPYC), summing to 57 min.", "HSE06 single point (28 atoms, 25 k-points, spin-polarised): 2.2 min on 16 vCPUs (AMD EPYC).", "HSE06 DFPT permittivity and Born charges with their ground state (28 atoms, 25 k-points, spin-polarised): 2.4 h on 32 vCPUs (AMD EPYC).", "PBEsol+U single point, 2 runs (28 atoms, spin-polarised): 18 s (25 k-points) and 25 s (64 k-points) on 4 vCPUs.", "PBEsol+U single point, 2 runs (28 atoms, spin-polarised): 12 s (64 k-points) and 25 s (128 k-points) on 16 vCPUs (AMD EPYC).", "PBEsol+U single point with band energies, 2 runs (28 atoms, 64 k-points, spin-polarised): 47 s (bands at 28 k-points) and 65 s (bands at 46 k-points) on 16 vCPUs (AMD EPYC).", "PBEsol+U single point with band energies, 2 runs (28 atoms, 64 k-points, spin-polarised): 1.9 min (bands at 28 k-points) and 4.3 min (bands at 46 k-points) on 4 vCPUs.", "PBEsol+U DFPT permittivity and Born charges with their ground state (28 atoms, 49 k-points, further k-points of its own for the field's response, spin-polarised): 5.8 min on 16 vCPUs (AMD EPYC).", "PBEsol+U relaxation (28 atoms, 32 k-points, spin-polarised, 5 steps): 55 s on 4 vCPUs (Intel Xeon 6975P-C).", "PBEsol+U DFPT Γ-point phonons, permittivity and Born charges with their ground state (28 atoms, 64 k-points, further k-points of its own for the field's response, spin-polarised): 9.2 min on 16 vCPUs (AMD EPYC).", "PBEsol+U single point with Berry-phase polarisation, 5 runs (28 atoms, 6×6×6 k-mesh, spin-polarised): 64 s to 2.3 min each on 16 vCPUs (AMD EPYC), summing to 8.8 min.", "Together these used 103 vCPU-hours."]}}